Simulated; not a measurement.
{"formula": "HfZrRh6", "space_group": "P4/mmm", "property": "relaxed structure and formation energy", "method": {"name": "r²SCAN", "program": "dft", "known_error": "On alloys and other crystals with few anions or none in our tests, it missed measured formation enthalpies by 0.05 eV per atom and volumes by 1.5% on average. Its competing phases and elements may have used any of our builds. Put on one zero, their energies agreed within 0.13 meV per atom in nine of ten, but about one magnetic run in fifty ended in another state."}, "notes": ["A learned potential took the relaxation's first steps, and DFT finished it. No distortion of lower symmetry was looked for, except any that an order of spins or orbitals brings, so the crystal may be unstable against one.", "The values with spin–orbit coupling rest on a further run, with no atom moved. All the others leave it out.", "The hull is built from a list of measured and predicted phases of these elements, in the same method. Most of those were relaxed by a learned potential and then loosely by DFT, which in a few left the potential's cell as it was.", "In our tests the cohesive energies of 22 transition metals missed by 0.4 eV per atom on average, and a compound carries its elements' errors in proportion.", "The states at the Fermi level are averaged over about 0.1 eV.", "A label such as Rh1 counts that element's sites, in the structure's order.", "The formation energy is relative to hcp Hf, ω-Zr (lower in r²SCAN than its usual form) and fcc Rh.", "Our list of phases has no other structure of this formula, so none was compared."], "values": {"formation_energy_eV_per_atom": -0.762, "energy_above_hull_meV_per_atom": 0, "cohesive_energy_eV_per_atom": 6.35, "band_gap_eV": 0.0, "states_at_fermi_level_per_eV_per_atom": 0.76, "unenhanced_sommerfeld_coefficient_mJ_per_K2_per_mol_of_atoms": 1.79, "density_g_per_cm3": 12.2, "volume_Å3_per_atom": 15.09, "magnetic_order": "none", "formation_energy_with_spin_orbit_eV_per_atom": -0.76, "band_gap_with_spin_orbit_eV": 0.0, "states_at_fermi_level_with_spin_orbit_per_eV_per_atom": 0.77, "dimensions_of_bonding": 3, "is_polar": false, "nearest_neighbours_Å": {"Hf–Rh": 2.76, "Rh–Rh": 2.76, "Zr–Rh": 2.77}, "neighbours": {"Hf": "12 Rh (8 at 2.76 and 4 at 2.77 Å) [cuboctahedron]", "Zr": "12 Rh (4 at 2.77 and 8 at 2.78 Å) [cuboctahedron]", "Rh1": "8 Rh at 2.77 Å, 2 Hf at 2.77 Å and 2 Zr at 2.77 Å [cuboctahedron]", "Rh2": "8 Rh (2 at 2.76, 4 at 2.77 and 2 at 2.79 Å), 2 Hf at 2.76 Å and 2 Zr at 2.78 Å [cuboctahedron]"}, "shortest_distances_of_other_pairs_Å": {"Hf–Hf": 3.92, "Zr–Zr": 3.92, "Hf–Zr": 3.92}, "lowest_mixture_of_other_formulas": [{"formula": "HfRh3", "space_group": "Pm-3m", "share_of_atoms": 0.5, "formation_energy_eV_per_atom": -0.779, "structure_is_from": "the Materials Project"}, {"formula": "ZrRh3", "space_group": "Pm-3m", "share_of_atoms": 0.5, "formation_energy_eV_per_atom": -0.74, "structure_is_from": "the Materials Project"}], "energy_above_that_mixture_meV_per_atom": -2}, "structure": {"cell": {"a": 5.549, "c": 3.921}, "sites": [["Hf", "1a", 0, 0, 0], ["Zr", "1c", 0.5, 0.5, 0], ["Rh", "2f", 0, 0.5, 0], ["Rh", "4k", 0.2485, 0.2485, 0.5]], "relaxed_in": "r²SCAN", "before_relaxation": {"source": "a guess, made by putting other elements into another crystal's structure, and relaxing or resizing it with learned potentials", "space_group": "P4/mmm", "cell": {"a": 5.546, "c": 3.925}, "sites": [["Hf", "1a", 0, 0, 0], ["Zr", "1c", 0.5, 0.5, 0], ["Rh", "2f", 0, 0.5, 0], ["Rh", "4k", 0.2495, 0.2495, 0.5]]}}, "notes_on_the_results": {"notes": ["The relaxed crystal is itself among the listed phases, one built by analogy with a form of UHfRh₆.", "No lower state came from starting with parallel spins."]}, "run_times": {"relaxation_and_ground_state": ["The learned potential PET-MAD, first guess at the structure, which DFT may not use (8 atoms): 16 s on 4 vCPUs (AMD EPYC).", "r²SCAN single point, 5 runs (8 atoms): from 8 s (300 k-points, light settings) to 16 s (784 k-points) on 4 vCPUs (AMD EPYC), summing to 62 s.", "r²SCAN relaxation (8 atoms, 300 k-points, 4 steps): 16 s on 4 vCPUs (AMD EPYC).", "r²SCAN single point with band energies (8 atoms, 350 k-points, bands at 194 k-points): 17 s on 4 vCPUs (AMD EPYC).", "r²SCAN single point with density of states (8 atoms, 250 k-points, 2,000-point k-mesh for the density of states): 18 s on 4 vCPUs (AMD EPYC).", "r²SCAN+SOC single point with density of states (8 atoms, 250 k-points, 2,000-point k-mesh for the density of states): 26 s on 16 vCPUs (AMD EPYC).", "Together these used 16 vCPU-minutes."]}}